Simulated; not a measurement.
{"material": "amorphous SiO₂/largely crystalline HfO₂ with an oxide layer of 50% La and 50% Tm", "family": "dipole layers between amorphous silica and largely crystalline hafnia", "design": {"dopant": "La", "codopant": "Tm", "share": 50}, "added_cations_1e14_per_cm2": {"La": 3.63, "Tm": 3.63}, "method": "Learned potentials made this structure. NEP89 quenched the two films, and PET-MAD relaxed them, and then, with every mass set to 25 u, melted the middle of the stack at 5000 K, held it at 3200 K for 4.5 ps, cooled it to 1400 K in 9 ps and then to 100 K, and relaxed it. r²SCAN in our DFT code at 500 eV (PAW, Γ point, dipole correction) then relaxed it for up to 12 steps, towards 0.12 eV/Å. Atoms tagged 0 stayed where the potentials put them, and those tagged 2 moved as one body. The undoped stacks' and crystalline oxides' values were calculated beforehand in our DFT code, with the same PAW files. A threshold shift is the vacuum step of a blank, which is the same stack with a layer of HfO₂, less this stack's. The learned potential is poor for open 4f shells, so it melted Lu in place of Tm, and only the DFT relaxation tells the two apart. There Tm is trivalent, with its 4f electrons held in the core, so their levels are left out of the gap.", "check_against_measurements": "This method missed its check: for six elements, differences between mean shifts were 0.32 V off, where 0.25 was allowed and predicting no change gives 0.44. That supports a large change's direction, and not its size. The other quantities are unchecked. No measured shift was compared for Tm.", "limits": "There is no silicon channel, gate metal or fixed charge, and the layer was put at the interface by hand. The potentials have no explicit long-range electrostatics. PET-MAD's energies favour large dipoles more than r²SCAN's do, so it probably exaggerates differences between layers. The slab's free faces can set its gap. The melt's height is fixed by an assumed volume for each oxide, which the added thickness mostly repeats.", "note": "This is one small glass. Its step scatters from glass to glass by 0.6 to 1.2 V, depending on the layer, so only the mean of many is a prediction. A state's shares are as our DFT code divides it among the atoms, and another division would give other shares.", "caution": "Some of these results are doubtful; see the notes after them.", "zero_of_the_shifts": "The blank only adds HfO₂ to HfO₂, which should shift nothing, yet its vacuum step lies 0.26 ± 0.05 V from that of the stack with no layer, for an unknown cause. So the zero of these shifts is unsure by about that much, and those from the blank were mostly more negative than the measured ones.", "threshold_shift_of_all_cells_V": {"mean": -0.441, "standard_error": 0.075, "cells": 128, "mean_from_the_stack_with_no_layer": -0.177}, "r2SCAN": {"vacuum_step_hafnia_less_silica_eV": -1.71, "slab_gap_eV": 3.72, "highest_filled_state_shares": {"O": 0.95, "Si": 0.0, "Hf": 0.02, "Tm": 0.01, "La": 0.02}, "lowest_empty_state_shares": {"O": 0.45, "Si": 0.0, "Hf": 0.55, "Tm": 0.0, "La": 0.0}, "threshold_shift_V": 0.035, "largest_force_left_eV_per_angstrom": 0.104, "dopants": {"La": {"effective_coordination_number": 4.73, "oxygen_bond_angstrom": 2.401, "share_of_its_oxygens_on_Si": 0.44, "share_of_its_oxygens_on_Hf": 0.56}, "Tm": {"effective_coordination_number": 5.31, "oxygen_bond_angstrom": 2.222, "share_of_its_oxygens_on_Si": 0.41, "share_of_its_oxygens_on_Hf": 0.82}}, "Si_O_Si_bridges": 40, "oxygens_on_one_Si": 16, "O_O_bonds": 0}, "structure_from_the_learned_potentials": {"cell_angstrom": [10.5, 10.5, 30.0], "elements": "O O O Si O O O Si Si Si O O O O Si O O O O O O O O O O Si Si O O O Si Si O Si O O Si O O O Si Si Si O Si O O Si O O O O O O O O Si O Si O O Si Si O Si O Si Si O Si O O O Hf O O Hf O O Hf O O O Hf O O Hf Hf Hf O O Hf Hf O O O Hf Hf O O O O O O O Hf O Hf Hf Hf O O O O O O O Hf O O Hf O O Hf O Hf O O O Hf Hf O Hf O O O O O O O O Hf Hf O O O O Tm O Tm La La Tm O La O O O Tm O O O La O", "tags": "10011101101011011000001010011010111000100000101001110010001011000011011122122111111212222111221121222212211112121222111122112111111121211222212111111111111111111111", "positions_angstrom": [[7.35, 8.969, 16.222], [8.244, 7.063, 5.462], [1.873, 1.411, 7.281], [0.264, 1.6, 12.37], [2.943, 7.482, 14.713], [2.576, 6.19, 10.389], [1.326, 9.439, 7.55], [3.955, 5.754, 11.118], [9.661, 2.612, 9.87], [7.905, 9.722, 8.757], [2.696, 1.416, 14.691], [9.821, 8.393, 6.74], [2.622, 8.558, 12.321], [9.287, 1.398, 12.969], [4.308, 3.884, 6.67], [1.052, 0.188, 12.144], [5.987, 2.467, 10.064], [9.495, 9.501, 9.087], [7.973, 9.884, 5.547], [5.726, 4.216, 5.947], [7.394, 2.097, 5.814], [3.8, 10.243, 7.775], [8.389, 1.794, 10.399], [7.485, 3.846, 7.864], [7.448, 5.954, 9.554], [7.238, 3.66, 6.251], [0.405, 1.994, 7.03], [0.321, 2.379, 10.944], [7.497, 7.818, 11.504], [1.698, 5.361, 8.017], [7.804, 5.443, 13.681], [2.68, 9.256, 8.398], [4.152, 4.142, 10.872], [2.457, 10.028, 11.568], [6.622, 1.015, 12.253], [7.784, 0.582, 7.877], [1.443, 4.853, 6.487], [3.001, 4.612, 5.976], [7.261, 5.323, 12.136], [8.394, 4.509, 5.472], [8.338, 4.94, 8.722], [3.43, 1.327, 7.671], [1.965, 6.646, 8.956], [0.536, 7.417, 9.013], [8.499, 10.129, 15.952], [4.382, 4.26, 8.274], [9.315, 4.188, 9.759], [0.031, 8.687, 8.143], [7.431, 8.528, 7.719], [2.379, 9.697, 9.956], [3.648, 0.486, 12.008], [8.844, 6.615, 14.134], [0.649, 3.451, 6.394], [0.347, 5.81, 5.683], [6.942, 10.194, 10.001], [4.195, 2.248, 6.583], [9.213, 5.822, 5.998], [9.158, 5.789, 7.625], [1.799, 2.762, 14.69], [9.852, 1.128, 6.15], [3.908, 6.168, 12.736], [6.891, 6.45, 10.975], [8.248, 0.815, 6.323], [3.086, 7.684, 8.338], [8.273, 8.459, 6.304], [10.147, 2.132, 8.426], [3.679, 7.818, 13.341], [4.61, 3.218, 9.588], [3.798, 1.894, 9.143], [6.899, 1.225, 10.641], [6.505, 5.898, 14.6], [5.287, 6.532, 10.661], [9.169, 0.954, 22.262], [5.246, 9.791, 22.963], [8.768, 9.581, 19.56], [3.972, 2.648, 24.161], [5.445, 6.111, 22.65], [1.169, 0.983, 18.429], [9.488, 7.845, 21.746], [2.318, 3.958, 20.508], [8.258, 3.969, 14.166], [7.221, 6.716, 21.657], [1.068, 2.701, 16.169], [2.865, 7.674, 23.907], [6.634, 9.291, 20.891], [1.077, 4.324, 22.467], [5.339, 2.578, 22.62], [7.799, 0.911, 23.798], [0.408, 6.32, 22.45], [6.737, 7.249, 18.497], [2.658, 4.134, 14.851], [7.423, 0.644, 20.213], [2.625, 4.327, 23.77], [3.426, 9.628, 24.355], [8.96, 3.795, 21.947], [4.777, 6.268, 20.533], [0.007, 2.522, 22.727], [2.397, 0.72, 20.131], [6.045, 8.059, 23.452], [6.894, 5.899, 24.148], [3.832, 4.231, 22.125], [6.36, 4.297, 22.243], [3.695, 0.43, 18.471], [8.759, 9.432, 23.761], [1.171, 8.269, 22.997], [0.234, 6.079, 18.597], [1.151, 2.363, 20.922], [2.643, 0.753, 16.74], [7.844, 3.984, 20.144], [8.02, 7.533, 23.322], [1.393, 9.56, 16.74], [9.168, 2.581, 24.28], [3.239, 9.483, 20.576], [1.494, 2.657, 24.332], [1.596, 6.082, 24.211], [1.149, 0.665, 22.792], [3.949, 7.598, 18.41], [7.894, 7.789, 20.078], [9.707, 7.624, 17.553], [8.743, 2.356, 19.495], [10.257, 9.761, 22.199], [3.899, 7.701, 22.249], [0.597, 10.076, 20.433], [2.62, 4.392, 17.03], [6.183, 10.468, 24.538], [5.086, 5.895, 18.593], [6.509, 4.404, 18.632], [1.122, 4.089, 18.752], [9.373, 4.674, 17.506], [3.049, 7.622, 20.191], [7.57, 2.137, 13.741], [6.404, 0.727, 18.583], [7.931, 4.225, 23.646], [1.201, 7.884, 19.115], [6.462, 0.85, 22.234], [1.608, 6.04, 20.727], [6.38, 2.522, 20.532], [6.693, 2.664, 24.128], [9.324, 5.957, 23.658], [3.849, 0.852, 22.284], [4.05, 5.939, 24.169], [0.119, 9.555, 18.439], [2.725, 1.047, 23.931], [1.362, 5.992, 16.882], [4.467, 5.269, 16.599], [3.592, 2.596, 17.065], [5.033, 8.718, 13.484], [5.016, 2.42, 18.678], [4.264, 10.357, 15.886], [10.172, 2.616, 17.861], [0.805, 7.827, 15.378], [5.362, 9.35, 17.588], [4.712, 4.71, 14.507], [8.992, 5.899, 19.828], [7.988, 6.224, 16.677], [7.584, 0.815, 15.192], [5.568, 2.74, 14.105], [9.334, 0.302, 17.175], [4.56, 0.709, 13.847], [3.55, 4.598, 18.909], [9.432, 9.397, 14.833], [3.584, 2.394, 20.204], [7.452, 8.692, 13.525], [0.943, 2.716, 13.355]]}, "structure_after_r2SCAN": {"cell_angstrom": [10.5, 10.5, 30.0], "elements": "O O O Si O O O Si Si Si O O O O Si O O O O O O O O O O Si Si O O O Si Si O Si O O Si O O O Si Si Si O Si O O Si O O O O O O O O Si O Si O O Si Si O Si O Si Si O Si O O O Hf O O Hf O O Hf O O O Hf O O Hf Hf Hf O O Hf Hf O O O Hf Hf O O O O O O O Hf O Hf Hf Hf O O O O O O O Hf O O Hf O O Hf O Hf O O O Hf Hf O Hf O O O O O O O O Hf Hf O O O O Tm O Tm La La Tm O La O O O Tm O O O La O", "tags": "10011101101011011000001010011010111000100000101001110010001011000011011122122111111212222111221121222212211112121222111122112111111121211222212111111111111111111111", "positions_angstrom": [[7.467, 8.874, 16.046], [8.244, 7.063, 5.462], [1.873, 1.411, 7.281], [0.209, 1.377, 12.293], [3.244, 7.489, 14.703], [2.539, 6.18, 10.399], [1.326, 9.439, 7.55], [3.973, 5.808, 11.052], [9.651, 2.611, 9.862], [7.905, 9.722, 8.757], [2.754, 1.263, 14.502], [9.821, 8.393, 6.74], [2.783, 8.532, 12.329], [9.219, 0.989, 12.762], [4.308, 3.884, 6.67], [1.092, 0.029, 12.094], [5.967, 2.479, 10.061], [9.495, 9.501, 9.087], [7.973, 9.884, 5.547], [5.726, 4.216, 5.947], [7.394, 2.097, 5.814], [3.8, 10.243, 7.775], [8.344, 1.828, 10.36], [7.485, 3.846, 7.864], [7.333, 5.9, 9.462], [7.238, 3.66, 6.251], [0.405, 1.994, 7.03], [0.289, 2.256, 10.927], [7.577, 7.882, 11.183], [1.698, 5.361, 8.017], [7.806, 5.381, 13.462], [2.68, 9.256, 8.398], [4.197, 4.195, 10.847], [2.536, 9.969, 11.54], [6.619, 0.951, 12.191], [7.784, 0.582, 7.877], [1.443, 4.853, 6.487], [3.001, 4.612, 5.976], [6.985, 5.487, 12.05], [8.394, 4.509, 5.472], [8.338, 4.94, 8.722], [3.43, 1.327, 7.671], [1.965, 6.646, 8.956], [0.536, 7.417, 9.013], [8.63, 10.013, 15.822], [4.382, 4.26, 8.274], [9.32, 4.2, 9.773], [0.031, 8.687, 8.143], [7.431, 8.528, 7.719], [2.386, 9.648, 9.949], [3.709, 0.469, 11.901], [8.781, 6.619, 13.85], [0.649, 3.451, 6.394], [0.347, 5.81, 5.683], [6.906, 10.205, 9.96], [4.195, 2.248, 6.583], [9.213, 5.822, 5.998], [9.158, 5.789, 7.625], [1.824, 2.579, 14.537], [9.852, 1.128, 6.15], [4.041, 6.176, 12.673], [6.794, 6.555, 10.813], [8.248, 0.815, 6.323], [3.086, 7.684, 8.338], [8.273, 8.459, 6.304], [10.147, 2.132, 8.426], [3.911, 7.811, 13.293], [4.602, 3.23, 9.578], [3.798, 1.894, 9.143], [6.872, 1.228, 10.586], [6.664, 5.473, 14.646], [5.194, 6.698, 10.49], [9.175, 0.744, 22.043], [5.251, 9.58, 22.744], [8.882, 9.408, 19.479], [3.977, 2.438, 23.941], [5.45, 5.901, 22.431], [1.269, 0.819, 18.274], [9.505, 7.634, 21.54], [2.359, 3.759, 20.308], [8.444, 3.886, 13.571], [7.247, 6.499, 21.436], [1.175, 2.517, 16.05], [2.871, 7.464, 23.687], [6.696, 9.07, 20.698], [1.083, 4.114, 22.248], [5.344, 2.368, 22.401], [7.805, 0.701, 23.579], [0.413, 6.11, 22.231], [6.803, 7.058, 18.294], [2.667, 3.964, 14.626], [7.49, 0.448, 20.036], [2.631, 4.117, 23.55], [3.432, 9.418, 24.136], [8.972, 3.586, 21.737], [4.819, 6.057, 20.319], [0.012, 2.312, 22.508], [2.518, 0.524, 19.958], [6.05, 7.849, 23.232], [6.899, 5.688, 23.928], [3.837, 4.021, 21.905], [6.365, 4.086, 22.024], [3.796, 0.289, 18.282], [8.765, 9.222, 23.541], [1.176, 8.059, 22.778], [0.297, 5.885, 18.432], [1.218, 2.15, 20.736], [2.721, 0.621, 16.579], [7.884, 3.789, 19.924], [8.026, 7.323, 23.102], [1.504, 9.401, 16.6], [9.173, 2.371, 24.06], [3.395, 9.282, 20.339], [1.5, 2.447, 24.113], [1.601, 5.872, 23.992], [1.155, 0.455, 22.572], [4.029, 7.409, 18.202], [7.948, 7.6, 19.891], [9.796, 7.505, 17.44], [8.794, 2.161, 19.314], [10.262, 9.551, 21.979], [3.904, 7.491, 22.029], [0.742, 9.845, 20.267], [2.648, 4.197, 16.861], [6.188, 10.258, 24.318], [5.133, 5.697, 18.372], [6.53, 4.182, 18.436], [1.162, 3.894, 18.563], [9.422, 4.49, 17.314], [3.119, 7.426, 19.976], [7.656, 2.069, 13.602], [6.498, 0.51, 18.397], [7.937, 4.014, 23.426], [1.301, 7.683, 18.924], [6.468, 0.64, 22.014], [1.636, 5.835, 20.526], [6.45, 2.315, 20.338], [6.698, 2.453, 23.909], [9.329, 5.747, 23.438], [3.854, 0.642, 22.065], [4.056, 5.729, 23.95], [0.222, 9.369, 18.301], [2.73, 0.837, 23.712], [1.395, 5.808, 16.687], [4.459, 5.112, 16.416], [3.693, 2.448, 16.856], [5.279, 8.695, 13.324], [5.105, 2.226, 18.477], [4.342, 10.242, 15.713], [10.228, 2.408, 17.703], [1.035, 7.69, 15.242], [5.426, 9.164, 17.368], [4.755, 4.568, 14.359], [9.066, 5.693, 19.651], [8.11, 6.164, 16.466], [7.784, 0.745, 15.062], [5.708, 2.618, 14.045], [9.44, 0.156, 17.073], [4.694, 0.594, 13.725], [3.572, 4.435, 18.715], [9.617, 9.289, 14.736], [3.666, 2.225, 20.016], [7.818, 8.881, 13.142], [0.761, 2.473, 13.366]]}, "notes_on_the_results": {"known_limit": "Where our DFT code holds a lanthanide's 4f shell in the core, it uses pslibrary's PAW files with an added f projector. That projector was set by agreement with VASP, so a repeat in VASP isn't wholly independent. "}, "run_times": ["melt and quench of 2 cells with the learned potential PET-MAD, 64 runs (164 atoms): 2,121 to 5,505 s each on 4 vCPUs (AMD EPYC, Intel Xeon).", "r²SCAN relaxation in our DFT code, 128 runs (164 atoms): 119 to 1,366 s each on 16 vCPUs (AMD EPYC, Intel Xeon).", "HSE06 single point in our DFT code, 4 runs (164 atoms): 464 to 1,400 s each on 16 vCPUs (AMD EPYC, Intel Xeon)."]}